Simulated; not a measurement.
{"series": "dissociative adsorption, as the reaction changes (crystal: Ge; face: (001)-2×1; cover of the other sites: H; at the two atoms of one dimer (bare Ge and bare Ga))", "what_changes": "the reaction", "about": "These values are gathered from the members' own records, and the series may have further members that aren't given here. A pair of members is compared in the methods that have both. The methods disagree on it if two put it in opposite orders, each by more than any stated margin, and it's otherwise too close to tell if one is within that margin. Signs are counted likewise. A percentage is null where the mean size is within the margin. Agreement between methods doesn't show that they're right.", "quantities": [{"quantity": "the barrier from the lowest earlier minimum on the surface to the saddle, in eV", "methods_and_checks": ["Plane-wave PAW DFT on slabs in the DFT code, with no zero-point terms. A learned potential proposed the structures, r²SCAN+rVV10 converged them, and any other method is a single point on those. This sort of step missed our check against measurements. Against 3 measured activation energies of hydrides' and HCl's sticking on Si(001) and Ge(001), with zero-point terms added and the lowest of our mechanisms for each, r²SCAN+rVV10 was off by 0.33 eV on average (98% of their mean size), and too low in each. On the same structures the error was 0.26 eV (77%) in HSE06-D3(BJ), 0.21 eV (62%) in rev-vdW-DF2, 0.19 eV (57%) in RPBE. An apparent activation energy of sticking is only a rough measure of the saddle's energy from the gas. RPBE has no dispersion term, so can put a state that dispersion binds, as it does a large adsorbed molecule, far too high. The methods' agreement is therefore also counted without it. A value “on a cluster” is a hybrid's on the slab, corrected to the named method on a cluster that is cut from it, and so isn't independent of that hybrid's."], "members": [{"member": "B₂H₆(g) → BH₃* + BH₃(g)", "note": "Only a part of the step has a saddle."}, {"member": "Ge₂H₆(g) → GeH₃* + GeH₃*", "r²SCAN+rVV10": 0.78, "HSE06-D3(BJ)": 0.83, "rev-vdW-DF2": 0.73, "RPBE": 0.68, "ωB97M-V on a cluster": 1.0}, {"member": "SiHCl₃(g) → SiHCl₂* + Cl*", "r²SCAN+rVV10": 0.62, "HSE06-D3(BJ)": 0.68, "rev-vdW-DF2": 0.56, "RPBE": 0.44, "ωB97M-V on a cluster": 0.87}, {"member": "SiH₂Cl₂(g) → SiH₂Cl* + Cl*", "r²SCAN+rVV10": 0.55, "HSE06-D3(BJ)": 0.62, "rev-vdW-DF2": 0.51, "RPBE": 0.33, "ωB97M-V on a cluster": 0.79}, {"member": "Si₂H₆(g) → SiH₃* + SiH₃*", "r²SCAN+rVV10": 0.61, "HSE06-D3(BJ)": 0.62, "rev-vdW-DF2": 0.63, "RPBE": 0.73, "ωB97M-V on a cluster": 0.8}], "agreement": {"margin": 0.03, "all methods but RPBE and ωB97M-V on a cluster": {"on_each_member's_sign": {"agree": 4, "disagree": 0}, "on_each_pair's_order": {"agree": 4, "disagree": 1, "too_close_to_tell": 1}}, "all methods": {"on_each_member's_sign": {"agree": 4, "disagree": 0}, "on_each_pair's_order": {"agree": 3, "disagree": 2, "too_close_to_tell": 1}}, "HSE06-D3(BJ) against r²SCAN+rVV10": {"on_each_member's_sign": {"agree": 4, "disagree": 0}, "on_each_pair's_order": {"agree": 4, "disagree": 0, "too_close_to_tell": 2}, "mean_difference": 0.0475, "mean_absolute_difference_as_percent_of_the_mean_size": 7.4, "mean_absolute_difference_in_changes_between_members_as_percent_of_their_mean_size": 27.1}, "rev-vdW-DF2 against r²SCAN+rVV10": {"on_each_member's_sign": {"agree": 4, "disagree": 0}, "on_each_pair's_order": {"agree": 5, "disagree": 0, "too_close_to_tell": 1}, "mean_difference": -0.0325, "mean_absolute_difference_as_percent_of_the_mean_size": 6.6, "mean_absolute_difference_in_changes_between_members_as_percent_of_their_mean_size": 35.7}, "RPBE against r²SCAN+rVV10": {"on_each_member's_sign": {"agree": 4, "disagree": 0}, "on_each_pair's_order": {"agree": 4, "disagree": 1, "too_close_to_tell": 1}, "mean_difference": -0.095, "mean_absolute_difference_as_percent_of_the_mean_size": 24.2, "mean_absolute_difference_in_changes_between_members_as_percent_of_their_mean_size": 157.1}, "ωB97M-V on a cluster against r²SCAN+rVV10": {"on_each_member's_sign": {"agree": 4, "disagree": 0}, "on_each_pair's_order": {"agree": 4, "disagree": 0, "too_close_to_tell": 2}, "mean_difference": 0.225, "mean_absolute_difference_as_percent_of_the_mean_size": 35.2, "mean_absolute_difference_in_changes_between_members_as_percent_of_their_mean_size": 28.6}}}, {"quantity": "the largest rise on the whole way from the reactants to the products, any desorption included, in eV", "methods_and_checks": ["Plane-wave PAW DFT on slabs in the DFT code, with no zero-point terms. A learned potential proposed the structures, r²SCAN+rVV10 converged them, and any other method is a single point on those. This sort of step missed our check against measurements. Against 3 measured activation energies of hydrides' and HCl's sticking on Si(001) and Ge(001), with zero-point terms added and the lowest of our mechanisms for each, r²SCAN+rVV10 was off by 0.33 eV on average (98% of their mean size), and too low in each. On the same structures the error was 0.26 eV (77%) in HSE06-D3(BJ), 0.21 eV (62%) in rev-vdW-DF2, 0.19 eV (57%) in RPBE. An apparent activation energy of sticking is only a rough measure of the saddle's energy from the gas. RPBE has no dispersion term, so can put a state that dispersion binds, as it does a large adsorbed molecule, far too high. The methods' agreement is therefore also counted without it. A value “on a cluster” is a hybrid's on the slab, corrected to the named method on a cluster that is cut from it, and so isn't independent of that hybrid's."], "members": [{"member": "B₂H₆(g) → BH₃* + BH₃(g)", "r²SCAN+rVV10": 0.99, "HSE06-D3(BJ)": 1.1, "rev-vdW-DF2": 1.04, "RPBE": 0.9, "ωB97M-V on a cluster": 0.98}, {"member": "Ge₂H₆(g) → GeH₃* + GeH₃*", "r²SCAN+rVV10": 0.78, "HSE06-D3(BJ)": 0.83, "rev-vdW-DF2": 0.73, "RPBE": 0.91, "ωB97M-V on a cluster": 1.0}, {"member": "SiHCl₃(g) → SiHCl₂* + Cl*", "r²SCAN+rVV10": 0.62, "HSE06-D3(BJ)": 0.68, "rev-vdW-DF2": 0.56, "RPBE": 0.81, "ωB97M-V on a cluster": 0.87}, {"member": "SiH₂Cl₂(g) → SiH₂Cl* + Cl*", "r²SCAN+rVV10": 0.55, "HSE06-D3(BJ)": 0.62, "rev-vdW-DF2": 0.51, "RPBE": 0.69, "ωB97M-V on a cluster": 0.79}, {"member": "Si₂H₆(g) → SiH₃* + SiH₃*", "r²SCAN+rVV10": 0.61, "HSE06-D3(BJ)": 0.62, "rev-vdW-DF2": 0.63, "RPBE": 0.89, "ωB97M-V on a cluster": 0.8}], "agreement": {"margin": 0.03, "all methods but RPBE and ωB97M-V on a cluster": {"on_each_member's_sign": {"agree": 5, "disagree": 0}, "on_each_pair's_order": {"agree": 8, "disagree": 1, "too_close_to_tell": 1}}, "all methods": {"on_each_member's_sign": {"agree": 5, "disagree": 0}, "on_each_pair's_order": {"agree": 5, "disagree": 1, "too_close_to_tell": 4}}, "HSE06-D3(BJ) against r²SCAN+rVV10": {"on_each_member's_sign": {"agree": 5, "disagree": 0}, "on_each_pair's_order": {"agree": 8, "disagree": 0, "too_close_to_tell": 2}, "mean_difference": 0.06, "mean_absolute_difference_as_percent_of_the_mean_size": 8.5, "mean_absolute_difference_in_changes_between_members_as_percent_of_their_mean_size": 21.0}, "rev-vdW-DF2 against r²SCAN+rVV10": {"on_each_member's_sign": {"agree": 5, "disagree": 0}, "on_each_pair's_order": {"agree": 9, "disagree": 0, "too_close_to_tell": 1}, "mean_difference": -0.016, "mean_absolute_difference_as_percent_of_the_mean_size": 6.2, "mean_absolute_difference_in_changes_between_members_as_percent_of_their_mean_size": 27.6}, "RPBE against r²SCAN+rVV10": {"on_each_member's_sign": {"agree": 5, "disagree": 0}, "on_each_pair's_order": {"agree": 6, "disagree": 0, "too_close_to_tell": 4}, "mean_difference": 0.13, "mean_absolute_difference_as_percent_of_the_mean_size": 23.4, "mean_absolute_difference_in_changes_between_members_as_percent_of_their_mean_size": 76.2}, "ωB97M-V on a cluster against r²SCAN+rVV10": {"on_each_member's_sign": {"agree": 5, "disagree": 0}, "on_each_pair's_order": {"agree": 7, "disagree": 0, "too_close_to_tell": 3}, "mean_difference": 0.178, "mean_absolute_difference_as_percent_of_the_mean_size": 25.6, "mean_absolute_difference_in_changes_between_members_as_percent_of_their_mean_size": 54.3}}}, {"quantity": "the saddle's energy from the gas, in eV", "methods_and_checks": ["Plane-wave PAW DFT on slabs in the DFT code, with no zero-point terms. A learned potential proposed the structures, r²SCAN+rVV10 converged them, and any other method is a single point on those. This sort of step missed our check against measurements. Against 3 measured activation energies of hydrides' and HCl's sticking on Si(001) and Ge(001), with zero-point terms added and the lowest of our mechanisms for each, r²SCAN+rVV10 was off by 0.33 eV on average (98% of their mean size), and too low in each. On the same structures the error was 0.26 eV (77%) in HSE06-D3(BJ), 0.21 eV (62%) in rev-vdW-DF2, 0.19 eV (57%) in RPBE. An apparent activation energy of sticking is only a rough measure of the saddle's energy from the gas. RPBE has no dispersion term, so can put a state that dispersion binds, as it does a large adsorbed molecule, far too high. The methods' agreement is therefore also counted without it. A value “on a cluster” is a hybrid's on the slab, corrected to the named method on a cluster that is cut from it, and so isn't independent of that hybrid's."], "members": [{"member": "B₂H₆(g) → BH₃* + BH₃(g)", "note": "Only a part of the step has a saddle."}, {"member": "Ge₂H₆(g) → GeH₃* + GeH₃*", "r²SCAN+rVV10": 0.22, "HSE06-D3(BJ)": 0.08, "rev-vdW-DF2": 0.27, "RPBE": 0.91, "ωB97M-V on a cluster": 0.34}, {"member": "SiHCl₃(g) → SiHCl₂* + Cl*", "r²SCAN+rVV10": 0.13, "HSE06-D3(BJ)": -0.01, "rev-vdW-DF2": 0.15, "RPBE": 0.81, "ωB97M-V on a cluster": 0.21}, {"member": "SiH₂Cl₂(g) → SiH₂Cl* + Cl*", "r²SCAN+rVV10": 0.04, "HSE06-D3(BJ)": -0.07, "rev-vdW-DF2": 0.08, "RPBE": 0.69, "ωB97M-V on a cluster": 0.13}, {"member": "Si₂H₆(g) → SiH₃* + SiH₃*", "r²SCAN+rVV10": 0.17, "HSE06-D3(BJ)": 0.03, "rev-vdW-DF2": 0.27, "RPBE": 0.89, "ωB97M-V on a cluster": 0.3}], "agreement": {"margin": 0.03, "all methods but RPBE and ωB97M-V on a cluster": {"on_each_member's_sign": {"agree": 1, "disagree": 1, "too_close_to_tell": 2}, "on_each_pair's_order": {"agree": 5, "disagree": 0, "too_close_to_tell": 1}}, "all methods": {"on_each_member's_sign": {"agree": 1, "disagree": 1, "too_close_to_tell": 2}, "on_each_pair's_order": {"agree": 5, "disagree": 0, "too_close_to_tell": 1}}, "HSE06-D3(BJ) against r²SCAN+rVV10": {"on_each_member's_sign": {"agree": 1, "disagree": 1, "too_close_to_tell": 2}, "on_each_pair's_order": {"agree": 6, "disagree": 0}, "mean_difference": -0.133, "mean_absolute_difference_as_percent_of_the_mean_size": 94.6, "mean_absolute_difference_in_changes_between_members_as_percent_of_their_mean_size": 15.5}, "rev-vdW-DF2 against r²SCAN+rVV10": {"on_each_member's_sign": {"agree": 4, "disagree": 0}, "on_each_pair's_order": {"agree": 5, "disagree": 0, "too_close_to_tell": 1}, "mean_difference": 0.0525, "mean_absolute_difference_as_percent_of_the_mean_size": 37.5, "mean_absolute_difference_in_changes_between_members_as_percent_of_their_mean_size": 43.1}, "RPBE against r²SCAN+rVV10": {"on_each_member's_sign": {"agree": 4, "disagree": 0}, "on_each_pair's_order": {"agree": 5, "disagree": 0, "too_close_to_tell": 1}, "mean_difference": 0.685, "mean_absolute_difference_as_percent_of_the_mean_size": 489.3, "mean_absolute_difference_in_changes_between_members_as_percent_of_their_mean_size": 37.9}, "ωB97M-V on a cluster against r²SCAN+rVV10": {"on_each_member's_sign": {"agree": 4, "disagree": 0}, "on_each_pair's_order": {"agree": 6, "disagree": 0}, "mean_difference": 0.105, "mean_absolute_difference_as_percent_of_the_mean_size": 75.0, "mean_absolute_difference_in_changes_between_members_as_percent_of_their_mean_size": 31.0}}}, {"quantity": "the adsorption energy, in eV", "methods_and_checks": ["Plane-wave PAW DFT on slabs in the DFT code, with no zero-point terms. A learned potential proposed the structures, r²SCAN+rVV10 converged them, and any other method is a single point on those. This sort of step missed our check against measurements. Against 3 measured activation energies of hydrides' and HCl's sticking on Si(001) and Ge(001), with zero-point terms added and the lowest of our mechanisms for each, r²SCAN+rVV10 was off by 0.33 eV on average (98% of their mean size), and too low in each. On the same structures the error was 0.26 eV (77%) in HSE06-D3(BJ), 0.21 eV (62%) in rev-vdW-DF2, 0.19 eV (57%) in RPBE. An apparent activation energy of sticking is only a rough measure of the saddle's energy from the gas. RPBE has no dispersion term, so can put a state that dispersion binds, as it does a large adsorbed molecule, far too high. The methods' agreement is therefore also counted without it. A value “on a cluster” is a hybrid's on the slab, corrected to the named method on a cluster that is cut from it, and so isn't independent of that hybrid's."], "members": [{"member": "B₂H₆(g) → BH₃* + BH₃(g)", "r²SCAN+rVV10": -0.36, "HSE06-D3(BJ)": -0.44, "rev-vdW-DF2": -0.31, "RPBE": 0.15, "ωB97M-V on a cluster": -0.4}, {"member": "Ge₂H₆(g) → GeH₃* + GeH₃*", "r²SCAN+rVV10": -0.55, "HSE06-D3(BJ)": -0.75, "rev-vdW-DF2": -0.47, "RPBE": 0.23, "ωB97M-V on a cluster": -0.66}, {"member": "SiHCl₃(g) → SiHCl₂* + Cl*", "r²SCAN+rVV10": -0.5, "HSE06-D3(BJ)": -0.69, "rev-vdW-DF2": -0.42, "RPBE": 0.37, "ωB97M-V on a cluster": -0.65}, {"member": "SiH₂Cl₂(g) → SiH₂Cl* + Cl*", "r²SCAN+rVV10": -0.51, "HSE06-D3(BJ)": -0.69, "rev-vdW-DF2": -0.43, "RPBE": 0.36, "ωB97M-V on a cluster": -0.66}, {"member": "Si₂H₆(g) → SiH₃* + SiH₃*", "r²SCAN+rVV10": -0.44, "HSE06-D3(BJ)": -0.59, "rev-vdW-DF2": -0.36, "RPBE": 0.16, "ωB97M-V on a cluster": -0.5}], "agreement": {"margin": 0.03, "all methods but RPBE and ωB97M-V on a cluster": {"on_each_member's_sign": {"agree": 5, "disagree": 0}, "on_each_pair's_order": {"agree": 9, "disagree": 0, "too_close_to_tell": 1}}, "all methods": {"on_each_member's_sign": {"agree": 0, "disagree": 5}, "on_each_pair's_order": {"agree": 0, "disagree": 6, "too_close_to_tell": 4}}, "HSE06-D3(BJ) against r²SCAN+rVV10": {"on_each_member's_sign": {"agree": 5, "disagree": 0}, "on_each_pair's_order": {"agree": 9, "disagree": 0, "too_close_to_tell": 1}, "mean_difference": -0.16, "mean_absolute_difference_as_percent_of_the_mean_size": 33.9, "mean_absolute_difference_in_changes_between_members_as_percent_of_their_mean_size": 62.2}, "rev-vdW-DF2 against r²SCAN+rVV10": {"on_each_member's_sign": {"agree": 5, "disagree": 0}, "on_each_pair's_order": {"agree": 9, "disagree": 0, "too_close_to_tell": 1}, "mean_difference": 0.074, "mean_absolute_difference_as_percent_of_the_mean_size": 15.7, "mean_absolute_difference_in_changes_between_members_as_percent_of_their_mean_size": 13.3}, "RPBE against r²SCAN+rVV10": {"on_each_member's_sign": {"agree": 0, "disagree": 5}, "on_each_pair's_order": {"agree": 2, "disagree": 6, "too_close_to_tell": 2}, "mean_difference": 0.726, "mean_absolute_difference_as_percent_of_the_mean_size": 153.8, "mean_absolute_difference_in_changes_between_members_as_percent_of_their_mean_size": 220.0}, "ωB97M-V on a cluster against r²SCAN+rVV10": {"on_each_member's_sign": {"agree": 5, "disagree": 0}, "on_each_pair's_order": {"agree": 7, "disagree": 0, "too_close_to_tell": 3}, "mean_difference": -0.102, "mean_absolute_difference_as_percent_of_the_mean_size": 21.6, "mean_absolute_difference_in_changes_between_members_as_percent_of_their_mean_size": 68.9}}}, {"quantity": "the reaction energy, in eV", "methods_and_checks": ["Plane-wave PAW DFT on slabs in the DFT code, with no zero-point terms. A learned potential proposed the structures, r²SCAN+rVV10 converged them, and any other method is a single point on those. This sort of step missed our check against measurements. Against 3 measured activation energies of hydrides' and HCl's sticking on Si(001) and Ge(001), with zero-point terms added and the lowest of our mechanisms for each, r²SCAN+rVV10 was off by 0.33 eV on average (98% of their mean size), and too low in each. On the same structures the error was 0.26 eV (77%) in HSE06-D3(BJ), 0.21 eV (62%) in rev-vdW-DF2, 0.19 eV (57%) in RPBE. An apparent activation energy of sticking is only a rough measure of the saddle's energy from the gas. RPBE has no dispersion term, so can put a state that dispersion binds, as it does a large adsorbed molecule, far too high. The methods' agreement is therefore also counted without it. A value “on a cluster” is a hybrid's on the slab, corrected to the named method on a cluster that is cut from it, and so isn't independent of that hybrid's."], "members": [{"member": "B₂H₆(g) → BH₃* + BH₃(g)", "r²SCAN+rVV10": 0.63, "HSE06-D3(BJ)": 0.66, "rev-vdW-DF2": 0.73, "RPBE": 0.9, "ωB97M-V on a cluster": 0.58}, {"member": "Ge₂H₆(g) → GeH₃* + GeH₃*", "note": "The program warned of one of its states in HSE06-D3(BJ).", "r²SCAN+rVV10": -1.2, "HSE06-D3(BJ)": -1.3, "rev-vdW-DF2": -1.22, "RPBE": -0.7}, {"member": "SiHCl₃(g) → SiHCl₂* + Cl*", "note": "The program warned of one of its states in HSE06-D3(BJ).", "r²SCAN+rVV10": -1.29, "HSE06-D3(BJ)": -1.43, "rev-vdW-DF2": -1.27, "RPBE": -0.53}, {"member": "SiH₂Cl₂(g) → SiH₂Cl* + Cl*", "note": "The program warned of one of its states in HSE06-D3(BJ).", "r²SCAN+rVV10": -1.19, "HSE06-D3(BJ)": -1.27, "rev-vdW-DF2": -1.16, "RPBE": -0.58}, {"member": "Si₂H₆(g) → SiH₃* + SiH₃*", "note": "The program warned of one of its states in HSE06-D3(BJ).", "r²SCAN+rVV10": -1.14, "HSE06-D3(BJ)": -1.22, "rev-vdW-DF2": -1.17, "RPBE": -0.67}], "agreement": {"margin": 0.03, "all methods but RPBE and ωB97M-V on a cluster": {"on_each_member's_sign": {"agree": 5, "disagree": 0}, "on_each_pair's_order": {"agree": 8, "disagree": 0, "too_close_to_tell": 2}}, "all methods": {"on_each_member's_sign": {"agree": 5, "disagree": 0}, "on_each_pair's_order": {"agree": 4, "disagree": 4, "too_close_to_tell": 2}}, "HSE06-D3(BJ) against r²SCAN+rVV10": {"on_each_member's_sign": {"agree": 5, "disagree": 0}, "on_each_pair's_order": {"agree": 9, "disagree": 0, "too_close_to_tell": 1}, "mean_difference": -0.074, "mean_absolute_difference_as_percent_of_the_mean_size": 7.9, "mean_absolute_difference_in_changes_between_members_as_percent_of_their_mean_size": 9.2}, "rev-vdW-DF2 against r²SCAN+rVV10": {"on_each_member's_sign": {"agree": 5, "disagree": 0}, "on_each_pair's_order": {"agree": 8, "disagree": 0, "too_close_to_tell": 2}, "mean_difference": 0.02, "mean_absolute_difference_as_percent_of_the_mean_size": 3.7, "mean_absolute_difference_in_changes_between_members_as_percent_of_their_mean_size": 7.9}, "RPBE against r²SCAN+rVV10": {"on_each_member's_sign": {"agree": 5, "disagree": 0}, "on_each_pair's_order": {"agree": 4, "disagree": 4, "too_close_to_tell": 2}, "mean_difference": 0.522, "mean_absolute_difference_as_percent_of_the_mean_size": 47.9, "mean_absolute_difference_in_changes_between_members_as_percent_of_their_mean_size": 28.7}}}]}